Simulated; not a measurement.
{"formula": "Y2O3", "space_group": "P-3m1", "property": "elastic stiffness", "method": {"name": "r²SCAN, from the stresses under strains of about 1% with the atoms relaxed, at 0 K", "program": "dft", "known_error": "In our tests of r²SCAN on semiconductors and insulators without moments, the bulk modulus was typically 6% from the measured one (167 crystals), and the shear modulus 4%, mostly too high (57)."}, "notes": ["The constants are the independent ones, in Voigt's notation, with x along a and y in the plane of a and b.", "The first three moduli are a polycrystal's, as Hill's means of Reuss's and Voigt's bounds, and they give the sound speeds and the Debye temperature. The hydrostatic bulk modulus is a single crystal's, in the limit of zero pressure. The minimum conductivity is Cahill's estimate of what vibrations alone would carry in the same solid fully disordered, at high temperature, and isn't the crystal's.", "An elastically stable crystal can still have unstable vibrations.", "The remaining notes are on the crystal's structure and ground state.", "The gap in r²SCAN is typically 20 to 30% too narrow, by our tests."], "caution": "Some of these results are doubtful; see the notes after them.", "values": {"bulk_modulus_GPa": 152, "shear_modulus_GPa": 52.1, "young_modulus_GPa": 140, "poisson_ratio": 0.35, "elastically_stable": true, "elastic_constants_GPa": {"C11": 262, "C12": 149, "C13": 101, "C33": 183, "C44": 88.2, "C14": 52.7}, "density_g_per_cm3": 5.54, "hydrostatic_bulk_modulus_GPa": 147, "bulk_modulus_bounds_GPa": [147, 156], "shear_modulus_bounds_GPa": [33.8, 70.4], "universal_anisotropy_index": 5.5, "bulk_over_shear_modulus": 2.91, "young_moduli_along_x_y_z_GPa": [86.0, 86.0, 134], "linear_compressibilities_along_x_y_z_per_TPa": [1.5, 1.5, 3.81], "longitudinal_sound_speed_km_per_s": 6.32, "transverse_sound_speed_km_per_s": 3.07, "mean_sound_speed_km_per_s": 3.44, "debye_temperature_K": 430, "minimum_lattice_thermal_conductivity_W_per_m_K": 1.2}, "measured": ["Measured on Y2O3 (cubic, Ia-3): Debye temperature 465 K (single crystal).", "Measured on Y2O3 (cubic, Ia-3): Debye temperature 487.1 K (polycrystal, 298 K, from elastic constants, resonance).", "Measured on Y2O3 (bixbyite, Ia-3): Debye temperature 460 K.", "Measured on Y2O3 (Ia-3): Poisson's ratio 0.299 (polycrystal, 99.7% dense, ultrasonic).", "Measured on Y2O3 (cubic, Ia-3): Poisson's ratio 0.3 (293 to 1273 K).", "Measured on Y2O3 (Ia-3): Poisson's ratio 0.298 (293 K).", "Measured on Y2O3 (Ia-3): Young's modulus 170 GPa (ceramic).", "Measured on Y2O3 (cubic, Ia-3): Young's modulus 173 GPa.", "Measured on Y2O3 (Ia-3): Young's modulus 173 GPa (polycrystal, 293 K).", "Measured on Y2O3 (Ia-3): bulk modulus 149.5 GPa (single crystal, Brillouin scattering).", "Measured on Y2O3 (Ia-3): bulk modulus 145 GPa.", "Measured on Y2O3 (Ia-3): density 5.01 g/cm³ (298 K).", "Measured on Y2O3 (cubic, Ia-3): density 5 g/cm³.", "Measured on Y2O3 (bcc, Ia-3): density 5.03 g/cm³.", "Measured on Y2O3 (cubic, Ia-3): longitudinal speed of sound 6.66 km/s (polycrystal, 298 K, resonance).", "Measured on Y2O3 (Ia-3): longitudinal speed of sound 6.931 km/s (polycrystal, 99.7% dense, ultrasonic).", "Measured on Y2O3 (Ia-3): longitudinal speed of sound 6.88 km/s (at room temperature, by a pulse-echo method, on a polycrystal).", "Measured on Y2O3 (Ia-3): shear modulus 65 GPa.", "Measured on Y2O3 (Ia-3): shear modulus 66.3 GPa (single crystal, 295 K, Brillouin spectroscopy).", "Measured on Y2O3 (cubic, Ia-3): shear modulus 66.3 GPa.", "Measured on Y2O3 (Ia-3): transverse speed of sound 3.67 km/s (polycrystal, 99.99% dense, ultrasonic pulse-echo).", "Measured on Y2O3 (Ia-3): transverse speed of sound 3.712 km/s (polycrystal, 99.7% dense, ultrasonic)."], "structure": {"cell": {"a": 3.655, "c": 5.847}, "sites": [["Y", "2d", "1/3", "2/3", 0.2492], ["O", "1a", 0, 0, 0], ["O", "2d", "1/3", "2/3", 0.6467]], "relaxed_in": "r²SCAN", "starting_structure": "a calculated one from the Open Quantum Materials Database"}, "ground_state": {"method": "r²SCAN", "program": "dft", "energy_above_hull_meV_per_atom": 55, "magnetic_order": "none"}, "notes_on_the_results": {"notes": ["The crystal is so anisotropic that its polycrystal's shear modulus, and what follows from that, is only a rough guide.", "The remaining notes are on the crystal's structure and ground state.", "The crystal lies 55 meV per atom above another structure of this formula, a measured one (COD 1513300) in space group Ia-3."]}, "run_times": {"this_property": ["r²SCAN relaxation in a fixed cell for the elastic constants, 4 runs (5 atoms, 320 k-points): from 28 s (4 steps) to 32 s (5 steps) on 4 vCPUs (Intel Xeon), summing to 1.9 min."]}}